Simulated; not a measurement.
{"formula": "Rb2CeTe3", "space_group": "C2/m", "property": "orbital make-up of the electronic states", "method": {"name": "r²SCAN+rVV10, with Löwdin's projections of the states", "program": "our DFT code", "known_error": "In our tests on 61 crystals, our DFT code and VASP agreed within 0.05 eV on a centre and 1 point on a share nine times in ten, but another choice of orbitals often changes a share by 10 to 60% of itself, and typically moves a centre by 0.1 eV, or by 0.3 for an early metal's d and 0.7 for a metal's p."}, "notes": ["Our DFT code projects the states on free atoms' orbitals, made orthogonal by Löwdin's method, and our own script averages over energy, so counts and shares are approximate.", "A shell's centre is the mean energy of the middle 80% of its filled states, over all its element's atoms, and its marks are the means around their 10% and 90% points. Its count includes its share of the bonds, so a formally empty shell has one too.", "Energies are from the valence-band top, and states are counted down to −12 eV, or −17 for Rb 4p, Ce 5d, Te 5s and Te 5p. A shell may have gaps between its marks, so its centre is a mean and needn't be a level. Weight in a distant band can pull a mark far out, and the centre too.", "The shares of the highest filled and the lowest empty state are means over any states that are degenerate with them. Those within 0.3 eV can differ, since a flatter band nearby can outweigh that state.", "The rest of the states lies in shells that aren't named, such as most elements' outer s, or in no orbital, as between the atoms. Most metals' empty p shells aren't projected on, so their neighbours' counts and shares take in part of that weight.", "The d shell of Ce is wide enough to take in part of the neighbours' states, so its weight in the filled states can be too high.", "These states are calculated without spin–orbit coupling, which would split Ce 4f, Rb 4p and Te 5p.", "The remaining notes are on the crystal's structure and ground state.", "r²SCAN leaves the 4f electron of trivalent Ce at the Fermi level, which can make an insulator a metal. A partly filled 4f shell has several states in r²SCAN, and a calculation can end in one that is up to 0.1 eV per atom above the lowest.", "Without spin–orbit coupling, a narrow gap in r²SCAN+rVV10 of a compound of Sb, Te, Hg or Tl can be too wide as well as too narrow.", "With spin–orbit coupling a gap in r²SCAN+rVV10 is usually too narrow, so it needn't be nearer the real one than the gap without."], "caution": "The crystal's structure or ground state is in some doubt; see the notes after the results.", "values": {"filled_shells": {"Rb 4p": {"electrons_per_atom": 6.0, "centre_eV": -10.51, "lower_mark_eV": -10.8, "upper_mark_eV": -9.8}, "Ce 5d": {"electrons_per_atom": 2.1, "centre_eV": null, "lower_mark_eV": null, "upper_mark_eV": -0.6}, "Ce 4f": {"electrons_per_atom": 1.1, "centre_eV": -0.28, "lower_mark_eV": -0.9, "upper_mark_eV": 0.0}, "Te 5s": {"electrons_per_atom": 1.7, "centre_eV": -9.32, "lower_mark_eV": -10.2, "upper_mark_eV": -9.0}, "Te 5p": {"electrons_per_atom": 4.7, "centre_eV": -0.9, "lower_mark_eV": -1.8, "upper_mark_eV": -0.1}}, "shares_within_0.3_eV_of_the_valence_band_top_percent": {"Te 5p": 79, "Ce 4f": 16, "Ce 5d": 2, "the rest": 3}, "shares_within_0.3_eV_of_the_conduction_band_bottom_percent": {"Ce 4f": 96, "Te 5p": 3, "Ce 5d": 1, "the rest": 1}, "shares_of_the_highest_filled_state_percent": {"Te 5p": 73, "Ce 4f": 25, "the rest": 2}, "shares_of_the_lowest_empty_state_percent": {"Ce 4f": 99, "Te 5p": 1}}, "structure": {"cell": {"a": 8.222, "b": 14.215, "c": 8.79, "beta": 108.31}, "sites": [["Rb", "2a", 0, 0, 0], ["Rb", "2d", 0, 0.5, 0.5], ["Rb", "4g", 0, 0.3486, 0], ["Ce", "4h", 0, 0.1684, 0.5], ["Te", "4i", 0.1953, 0, 0.7028], ["Te", "8j", 0.2411, 0.1874, 0.2902]], "relaxed_in": "r²SCAN+rVV10", "starting_structure": "a calculated one, made by putting other elements into a structure from the Materials Project or the Crystallography Open Database and relaxing it with the learned potential PET-OMat"}, "ground_state": {"method": "r²SCAN+rVV10", "program": "our DFT code", "energy_above_hull_meV_per_atom": 63, "magnetic_order": "none"}, "notes_on_the_results": {"notes": ["Part of Ce 5d lies far down, among the s bands, which pull its lower mark down to −8.2 eV, and can pull its centre too, which comes out at −1.88 eV, so neither is given as a value.", "The highest energy at which Rb 4p holds most of the states is −10.12 eV, and the next band begins 0.20 eV above that.", "The remaining notes are on the crystal's structure and ground state.", "Its Ce comes out tetravalent, with no moment, which is doubtful in a compound without N, O, F or Cl: in our tests Ce was trivalent in all 30 such compounds that had a gap and a measured structure, though most of their formulas ask for that. So the real crystal, if it exists, may have moments on Ce, and then a narrower gap or none, whatever the method's usual error."]}, "run_times": {"this_property": ["Our DFT code, r²SCAN+rVV10 single point with density of states (12 atoms, 100 k-points, 448-point k-mesh for the density of states): 2.2 min on 16 vCPUs (Intel Xeon)."]}}